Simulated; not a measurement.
{"capacitor": "A film of tetragonal (P4mm) PbTiO₃ (001), 17 cation planes thick, ending in PbO, at the polar bulk's lattice, between Pt(001) electrodes, with Ca in place of all the outermost cations at the top face", "model": "It's a periodic stack at 0 K, which starts as one domain with abrupt, coherent interfaces, though the search may move their outermost anions. One slab of the electrode joins the film's top to the next image's bottom, which shorts the capacitor. The cell's area is 15.0 Å², each plane has 1 of the film's cations, and the electrodes are strained onto it. All but three planes at each face of the film move sideways as one, so in its middle the octahedra can't tilt, nor the film polarise in its plane. Each electrode is centred on the fourfold axis of a simple perovskite's cell, and the stack is held to whatever symmetry it has.", "method": "Plane-wave PAW DFT in VASP 6.6.1 at 520 eV, with 6 irreducible k-points, Gaussian smearing of 0.15 eV and no spin. For each face the learned potential PET-MAD proposed structures, from the registries that keep a simple perovskite's fourfold axis, at one orientation of the electrode. Where it found several low ones, they were ranked by three DFT steps each, in a film of 9 cation planes whose middle was held as in the bulk. The whole stack's atoms and its third cell vector were then relaxed in r²SCAN+rVV10, with PET-MAD proposing the steps. Every other method is a single point on that structure. A barrier is the distance from the Fermi level to the film's band edge, extrapolated to its outermost cations along the straight line of the electrostatic potential at its middle's atoms, whose slope is the field. In a polar (001) fluorite that line is fitted with a tail from each face, which falls to 31% a plane, so its field is the one that the middle would have without the faces' distortions. r²SCAN+rVV10's edges are those of a crystal that repeats the film's middle, on a Γ-centred mesh and without spin–orbit coupling. Each other method's edges are those, moved by its difference from r²SCAN+rVV10 in the bulk. r²SCAN+rVV10, PBEsol, LDA and RPBE, whose gaps are too small, are each self-consistent in the whole stack, as is TASK, whose gap is wider. The values with HSE06's edges keep r²SCAN+rVV10's potential and Fermi level in the stack. HSE06's shift of the bulk's edges is calculated with the PAW file Pb_d, and everything else with Pb_d_GW. The polarisation is the Berry phase of the crystal that repeats the middle, and the displacement field adds the electrons' response to the film's field, by PBEsol's optical permittivity. A layer's offset is null where it lacks a fifth or more of the bulk's anions. A contact is a pair within 1.2 times the sum of its covalent radii, and isn't a bond where anions lie between two metals.", "known_errors": "These ideal interfaces miss our marks against measured ones, which are rough, oxidised and full of defects. Our 52 barriers with HSE06's edges are a mean of 0.6 eV (28%) off, counting three that we couldn't calculate as wholly wrong, and their changes between electrodes 0.47 eV (94%), with 71% of signs right. In GaN the Fermi level always came out too near the valence band, by up to 1.2 eV. In our own tests, HSE06 in the whole stack differed from its edges alone by a mean of 0.15 eV, and by up to 0.7 (25%). An electrode twice as thick moved two stacks' barriers by up to 0.07 eV (3%), and Quantum ESPRESSO matched VASP's PBEsol barriers to a mean of 0.01 eV (under 1%). The barriers' changes on switching also miss our mark. Eight are a mean of 0.7 eV (130%) from measured ones, which is worse than guessing no change. SrRuO₃'s screening length on BaTiO₃ is 2.1 and 3.4 times two measured ones. An electrode twice as thick moved two stacks' changes by 0.05 eV (14 and 10%). The four built-in voltages that we checked against measurements were a mean of 1.3 V (about 190%) off, and two had the wrong sign. These energies have no measured values to be checked against. Faces of nearly the same energy can have very different barriers, and the search can miss a lower one. Between HfO₂, Hf₀.₅Zr₀.₅O₂ and ZrO₂ on one electrode, beyond the usual shift between those films, 30% of the barriers differed by over 0.25 eV (14% of their mean), and the worst by 2.5 eV, which can reverse the change on switching. So such a difference may come from the face that was found, and not from the film or electrode.", "numerical_checks": {"polarised_upwards": "The relaxation took 11 DFT points, and left a largest force of 0.026 eV/Å. A single point with spin ended with no moment over 0.05 µB. A finer k-mesh moves PBEsol's barriers by up to 0.097 eV (5.7% of its gap), and the voltage across the film from -1.237 to -1.165 V (by 6%).", "polarised_downwards": "The relaxation took 9 DFT points, and left a largest force of 0.031 eV/Å. A single point with spin ended with no moment over 0.05 µB. A finer k-mesh moves PBEsol's barriers by up to 0.039 eV (2.3% of its gap), and the voltage across the film from 0.436 to 0.417 V (by 4%)."}, "doubts": ["Some of these results are doubtful; see the notes after them."], "the_film's_bulk": {"lattice": "stress-free", "atoms_in_its_cell": 5, "that_cell's_r²SCAN+rVV10_edges_A": [3.879, 3.879, 4.179], "angles_deg": [90.0, 90.0, 90.0], "gaps_eV": {"r²SCAN+rVV10": 2.04, "PBEsol": 1.7, "LDA": 1.64, "RPBE": 1.78, "TASK": 2.55, "HSE06": 2.94}, "the_polar_phase's_r²SCAN+rVV10_polarisation_across_the_film_uC_per_cm2": 91.8, "its_PBEsol_optical_permittivity": 6.77}, "the_electrodes": {"crystal": "fcc Pt", "face": "Pt(001)", "r²SCAN+rVV10_bulk_a_b_c_A": [3.935, 3.935, 3.935], "principal_strains_to_fit_the_film_percent": [-1.4, -1.4], "atomic_planes": 5, "atoms_in_its_first_plane": {"Pt": 2}}, "on_switching": {"about": "Each electrode keeps one registry in both polarities, but its bonding can change. The effective screening length is ε₀ times the barrier's change over the displacement field's, and is negative where that bonding outweighs the imperfect screening.", "the_bottom_electrode": {"electron_barrier_with_the_polarisation_pointing_away_less_towards_it_eV": {"the_methods_agree_in_sign": "too close to tell"}}, "the_top_electrode": {"electron_barrier_with_the_polarisation_pointing_away_less_towards_it_eV": {"the_methods_agree_in_sign": "yes", "PBEsol_on_a_finer_k-mesh": 1.55}}, "built-in_voltage_as_the_top's_electron_barrier_less_the_bottom's_interpolated_to_no_displacement_field_V": {"the_methods_agree_in_sign": "yes"}, "mean_of_the_two_electron_barriers_upwards_less_downwards_eV": {"r²SCAN+rVV10": -0.96, "PBEsol": -0.79, "LDA": -0.75, "RPBE": -0.81, "TASK": -1.11, "the_methods_agree_in_sign": "yes"}, "energy_polarised_upwards_less_downwards_J_per_m2": {"r²SCAN+rVV10": 0.85, "PBEsol": 0.79, "LDA": 0.54, "RPBE": 1.57, "the_methods_agree_in_sign": "yes", "PBEsol_on_a_finer_k-mesh": 0.81}, "r²SCAN+rVV10_voltage_on_the_top_electrode_that_would_make_both_equally_stable_to_first_order_V": -0.62}, "what_the_change_does": {"about": "These are against the same capacitor with no change. The changed face was searched afresh, so they include any change in its reconstruction or registry, which can outweigh a small change's own effect.", "without_the_change": "It stays polar, with 97% of the bulk's polarisation across its middle.", "polarised_upwards": {"outcome": "It stays polar, with 63% of the bulk's polarisation across its middle.", "shift_of_the_top's_electron_barrier_eV": {"the_methods_agree_in_sign": "yes"}}, "polarised_downwards": {"outcome": "It stays polar, with 91% of the bulk's polarisation across its middle.", "shift_of_the_top's_electron_barrier_eV": {"r²SCAN+rVV10": 0.28, "PBEsol": 0.17, "LDA": 0.15, "RPBE": 0.18, "TASK": 0.3, "the_methods_agree_in_sign": "yes"}}}, "polarised_upwards": {"outcome": "It stays polar, with 63% of the bulk's polarisation across its middle.", "between_the_outermost_cation_planes_A": 31.97, "barriers_at_the_bottom_and_top_eV": {"HSE06's edges on r²SCAN+rVV10's line-up": {"for_electrons": [1.57], "for_holes": [1.28]}, "r²SCAN+rVV10": {"for_electrons": [1.05, -0.37], "for_holes": [0.9, 2.32]}, "PBEsol": {"for_electrons": [0.88, -0.36], "for_holes": [0.73, 1.96]}, "LDA": {"for_electrons": [0.84, -0.37], "for_holes": [0.71, 1.91]}, "RPBE": {"for_electrons": [0.91, -0.35], "for_holes": [0.78, 2.04]}, "TASK": {"for_electrons": [1.28, -0.36], "for_holes": [1.18, 2.82]}, "PBEsol_on_a_finer_k-mesh": {"for_electrons": [0.9, -0.26], "for_holes": [0.7, 1.86]}}, "r²SCAN+rVV10_in_the_middle": {"upward_polarisation_of_its_structure_at_no_field_uC_per_cm2": 57.7, "upward_displacement_field_uC_per_cm2": 55.0, "strain_across_the_film_percent": -3.5}, "r²SCAN+rVV10_cation_planes_from_the_bottom": {"height_A": [0.0, 1.88, 3.98, 5.93, 8.01, 9.96, 12.05, 13.99, 16.08, 18.02, 20.11, 22.06, 24.15, 26.11, 28.19, 30.21, 31.97], "cations'_offset_above_their_layer's_anions_A": [0.35, 0.18, 0.26, 0.21, 0.25, 0.21, 0.25, 0.21, 0.25, 0.21, 0.25, 0.21, 0.26, 0.21, 0.25, 0.18, -0.01], "that_offset_in_the_bulk_A": [0.47, 0.34, 0.47, 0.34, 0.47, 0.34, 0.47, 0.34, 0.47, 0.34, 0.47, 0.34, 0.47, 0.34, 0.47, 0.34, 0.47], "states_at_the_Fermi_level_per_eV_and_cation": [0.12, 0.041, 0.0053, 0.0027, 0.00018, 0.00017, 1.8e-05, 1.6e-05, 1.4e-05, 4.4e-05, 0.00011, 0.0052, 0.00097, 0.15, 0.00093, 0.078, 0.026], "cations'_mean_Bader_charge_e": [1.39, 2.3, 1.44, 2.31, 1.44, 2.31, 1.44, 2.31, 1.44, 2.31, 1.44, 2.31, 1.44, 2.31, 1.43, 2.26, 1.57]}, "r²SCAN+rVV10_interfaces": {"bottom": {"outermost_cations_to_the_electrode's_first_plane_A": 2.56, "that_plane's_buckling_A": 0.34, "outermost_non-metals'_heights_beyond_those_cations_A": {"O": [0.35]}, "contacts_from_the_film_to_the_electrode": [{"pair": "O–Pt", "per_nm2": 6.6, "shortest_and_mean_A": [2.04, 2.04]}, {"pair": "Pb–Pt", "per_nm2": 6.6, "shortest_and_mean_A": [2.73, 2.73]}], "Bader_charge_of_the_electrode's_nearer_half_e_per_nm2": 0.46, "outermost_non-metals'_mean_Bader_charges_e": {"O": -1.11}, "search": "Of 4 structures relaxed on PET-MAD, no other was distinct and low enough to try in DFT."}, "top": {"outermost_cations_to_the_electrode's_first_plane_A": 2.72, "that_plane's_buckling_A": 0.09, "outermost_non-metals'_heights_beyond_those_cations_A": {"O": [0.01]}, "contacts_from_the_film_to_the_electrode": [{"pair": "Ca–Pt", "per_nm2": 6.6, "shortest_and_mean_A": [2.77, 2.77]}], "Bader_charge_of_the_electrode's_nearer_half_e_per_nm2": -2.21, "outermost_non-metals'_mean_Bader_charges_e": {"O": -1.21}, "search": "PET-MAD relaxed 4 structures, and DFT tried 2. In J/m² over the chosen one, as the mean of both polarities, they had 0.00, 0.35 in r²SCAN+rVV10, roughly, and 0.00, 0.30 on PET-MAD."}}, "r²SCAN+rVV10_structure": {"formula": "Pb8O25Ti8Ca1Pt10", "cell_A": [[3.879, 0.0, 0.0], [0.0, 3.879, 0.0], [0.0, 0.0, 45.314]], "atoms_x_y_z_A": "Pt 1.94 0.00 -4.61; Pt 0.00 1.94 -4.61; Pt 0.00 0.00 -2.73; Pt 1.94 1.94 -2.39; O 1.94 1.94 -0.35; Pb 0.00 0.00 0.00; O 1.94 0.00 1.70; O 0.00 1.94 1.70; Ti 1.94 1.94 1.88; O 1.94 1.94 3.72; Pb 0.00 0.00 3.98; O 1.94 0.00 5.72; O 0.00 1.94 5.72; Ti 1.94 1.94 5.93; O 1.94 1.94 7.76; Pb 0.00 0.00 8.01; O 1.94 0.00 9.75; O 0.00 1.94 9.75; Ti 1.94 1.94 9.96; O 1.94 1.94 11.80; Pb 0.00 0.00 12.05; O 1.94 0.00 13.78; O 0.00 1.94 13.78; Ti 1.94 1.94 13.99; O 1.94 1.94 15.83; Pb 0.00 0.00 16.08; O 1.94 0.00 17.82; O 0.00 1.94 17.82; Ti 1.94 1.94 18.02; O 1.94 1.94 19.86; Pb 0.00 0.00 20.11; O 1.94 0.00 21.85; O 0.00 1.94 21.85; Ti 1.94 1.94 22.06; O 1.94 1.94 23.90; Pb 0.00 0.00 24.15; O 1.94 0.00 25.90; O 0.00 1.94 25.90; Ti 1.94 1.94 26.11; O 1.94 1.94 27.94; Pb 0.00 0.00 28.19; O 1.94 0.00 30.02; O 0.00 1.94 30.02; Ti 1.94 1.94 30.21; Ca 0.00 0.00 31.97; O 1.94 1.94 31.97; Pt 1.94 1.94 34.65; Pt 0.00 0.00 34.73; Pt 1.94 0.00 36.68; Pt 0.00 1.94 36.68; Pt 1.94 1.94 38.67; Pt 0.00 0.00 38.72"}}, "polarised_downwards": {"outcome": "It stays polar, with 91% of the bulk's polarisation across its middle.", "between_the_outermost_cation_planes_A": 32.88, "barriers_at_the_bottom_and_top_eV": {"HSE06's edges on r²SCAN+rVV10's line-up": {"for_electrons": [1.54, 2.11], "for_holes": [1.37, 0.79]}, "r²SCAN+rVV10": {"for_electrons": [1.02, 1.59], "for_holes": [1.0, 0.42]}, "PBEsol": {"for_electrons": [0.83, 1.26], "for_holes": [0.84, 0.4]}, "LDA": {"for_electrons": [0.76, 1.2], "for_holes": [0.85, 0.4]}, "RPBE": {"for_electrons": [0.85, 1.32], "for_holes": [0.9, 0.43]}, "TASK": {"for_electrons": [1.23, 1.91], "for_holes": [1.29, 0.61]}, "PBEsol_on_a_finer_k-mesh": {"for_electrons": [0.87, 1.28], "for_holes": [0.8, 0.38]}}, "upward_field_in_the_film_MV_per_cm": {"r²SCAN+rVV10": 1.7, "PBEsol": 1.3, "LDA": 1.3, "RPBE": 1.4, "TASK": 2.1}, "r²SCAN+rVV10_in_the_middle": {"upward_polarisation_of_its_structure_at_no_field_uC_per_cm2": -83.4, "upward_displacement_field_uC_per_cm2": -82.4, "strain_across_the_film_percent": -1.1}, "r²SCAN+rVV10_cation_planes_from_the_bottom": {"height_A": [0.0, 2.23, 4.18, 6.38, 8.33, 10.53, 12.47, 14.67, 16.6, 18.8, 20.73, 22.93, 24.86, 27.06, 28.99, 31.19, 32.88], "cations'_offset_above_their_layer's_anions_A": [-0.43, -0.31, -0.42, -0.31, -0.42, -0.31, -0.41, -0.31, -0.41, -0.31, -0.41, -0.31, -0.41, -0.31, -0.41, -0.31, -0.64], "that_offset_in_the_bulk_A": [-0.47, -0.34, -0.47, -0.34, -0.47, -0.34, -0.47, -0.34, -0.47, -0.34, -0.47, -0.34, -0.47, -0.34, -0.47, -0.34, -0.47], "states_at_the_Fermi_level_per_eV_and_cation": [0.1, 0.01, 0.0025, 0.00057, 6.4e-05, 2.1e-05, 3.8e-06, 1.4e-06, 4.3e-07, 1.5e-06, 1.3e-06, 2.4e-05, 2.6e-05, 0.0004, 0.00052, 0.0084, 0.015], "cations'_mean_Bader_charge_e": [1.18, 2.29, 1.43, 2.3, 1.43, 2.3, 1.43, 2.29, 1.43, 2.29, 1.43, 2.29, 1.43, 2.29, 1.43, 2.29, 1.58]}, "r²SCAN+rVV10_interfaces": {"bottom": {"outermost_cations_to_the_electrode's_first_plane_A": 2.68, "that_plane's_buckling_A": 0.03, "outermost_non-metals'_heights_beyond_those_cations_A": {"O": [-0.43]}, "contacts_from_the_film_to_the_electrode": [{"pair": "Pb–Pt", "per_nm2": 6.6, "shortest_and_mean_A": [2.67, 2.67]}], "Bader_charge_of_the_electrode's_nearer_half_e_per_nm2": -2.01, "outermost_non-metals'_mean_Bader_charges_e": {"O": -1.16}, "search": "Of 4 structures relaxed on PET-MAD, no other was distinct and low enough to try in DFT."}, "top": {"outermost_cations_to_the_electrode's_first_plane_A": 2.76, "that_plane's_buckling_A": 0.36, "outermost_non-metals'_heights_beyond_those_cations_A": {"O": [0.64]}, "contacts_from_the_film_to_the_electrode": [{"pair": "O–Pt", "per_nm2": 6.6, "shortest_and_mean_A": [1.95, 1.95]}, {"pair": "Ca–Pt", "per_nm2": 6.6, "shortest_and_mean_A": [2.94, 2.94]}], "Bader_charge_of_the_electrode's_nearer_half_e_per_nm2": 0.63, "outermost_non-metals'_mean_Bader_charges_e": {"O": -1.08}, "search": "PET-MAD relaxed 4 structures, and DFT tried 2. In J/m² over the chosen one, as the mean of both polarities, they had 0.00, 0.35 in r²SCAN+rVV10, roughly, and 0.00, 0.30 on PET-MAD."}}, "r²SCAN+rVV10_structure": {"formula": "Ca1O25Ti8Pb8Pt10", "cell_A": [[3.879, 0.0, 0.0], [0.0, 3.879, 0.0], [0.0, 0.0, 46.38]], "atoms_x_y_z_A": "Pt 0.00 0.00 -6.73; Pt 1.94 1.94 -6.65; Pt 1.94 0.00 -4.68; Pt 0.00 1.94 -4.68; Pt 1.94 1.94 -2.70; Pt 0.00 0.00 -2.67; Pb 0.00 0.00 0.00; O 1.94 1.94 0.43; Ti 1.94 1.94 2.23; O 1.94 0.00 2.54; O 0.00 1.94 2.54; Pb 0.00 0.00 4.18; O 1.94 1.94 4.60; Ti 1.94 1.94 6.38; O 1.94 0.00 6.69; O 0.00 1.94 6.69; Pb 0.00 0.00 8.33; O 1.94 1.94 8.74; Ti 1.94 1.94 10.53; O 1.94 0.00 10.84; O 0.00 1.94 10.84; Pb 0.00 0.00 12.47; O 1.94 1.94 12.88; Ti 1.94 1.94 14.67; O 1.94 0.00 14.97; O 0.00 1.94 14.97; Pb 0.00 0.00 16.60; O 1.94 1.94 17.01; Ti 1.94 1.94 18.80; O 1.94 0.00 19.11; O 0.00 1.94 19.11; Pb 0.00 0.00 20.73; O 1.94 1.94 21.14; Ti 1.94 1.94 22.93; O 1.94 0.00 23.24; O 0.00 1.94 23.24; Pb 0.00 0.00 24.86; O 1.94 1.94 25.27; Ti 1.94 1.94 27.06; O 1.94 0.00 27.36; O 0.00 1.94 27.36; Pb 0.00 0.00 28.99; O 1.94 1.94 29.41; Ti 1.94 1.94 31.19; O 1.94 0.00 31.50; O 0.00 1.94 31.50; Ca 0.00 0.00 32.88; O 1.94 1.94 33.52; Pt 1.94 1.94 35.46; Pt 0.00 0.00 35.82; Pt 1.94 0.00 37.68; Pt 0.00 1.94 37.68"}}, "notes_on_the_results": {"doubts": ["With the film polarised upwards, in r²SCAN+rVV10 a band edge at a face is past the Fermi level, so carriers have spilled into the film. "]}, "run_times": ["r²SCAN+rVV10 relaxation of the film's bulk crystal in VASP (5 atoms): 538 s on 32 vCPUs (AMD EPYC).", "r²SCAN+rVV10, PBEsol, LDA, RPBE, TASK band edges of the film's bulk crystal in VASP (5 atoms): 48 s on 32 vCPUs (AMD EPYC).", "r²SCAN+rVV10, HSE06 band edges of the film's bulk crystal in VASP (5 atoms): 689 s on 32 vCPUs (AMD EPYC).", "r²SCAN+rVV10 Berry phases and PBEsol optical permittivity of the film's bulk crystal in VASP (5 atoms): 880 s on 32 vCPUs (AMD EPYC).", "r²SCAN+rVV10 relaxation of an electrode's bulk crystal in VASP (4 atoms): 309 s on 16 vCPUs (AMD EPYC).", "search for an interface's structure with the learned potential PET-MAD, 4 runs (27 atoms): 21 to 50 s each on 8 vCPUs (Intel Xeon).", "first relaxation of a capacitor with the learned potential PET-MAD, 5 runs (32 to 52 atoms): 11 to 24 s each on 8 vCPUs (AMD EPYC, Intel Xeon).", "r²SCAN+rVV10 relaxation of a capacitor in VASP, with steps from PET-MAD, 5 runs (32 to 52 atoms): 343 to 2,051 s each on 32 vCPUs (AMD EPYC, Intel Xeon).", "r²SCAN+rVV10 single point of a capacitor in VASP, with Bader charges by critic2, 3 runs (52 atoms): 324 to 375 s each on 32 vCPUs (AMD EPYC, Intel Xeon).", "PBEsol, LDA, RPBE single points of a capacitor in VASP, 3 runs (52 atoms): 318 to 412 s each on 32 vCPUs (AMD EPYC).", "PBEsol single point of a capacitor in VASP, 3 runs (52 atoms): 393 to 444 s each on 32 vCPUs (AMD EPYC).", "r²SCAN+rVV10 single point of a capacitor with spin in VASP, 3 runs (52 atoms): 882 to 1,295 s each on 32 vCPUs (AMD EPYC).", "TASK single point of a capacitor in VASP, 3 runs (52 atoms): 270 to 423 s each on 32 vCPUs (AMD EPYC, Intel Xeon).", "r²SCAN+rVV10 band edges and Berry phase of a crystal that repeats the film's middle in VASP, 3 runs (5 atoms): 108 to 237 s each on 32 vCPUs (AMD EPYC)."]}